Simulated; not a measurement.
{"formula": "ZrCo", "space_group": "Pm-3m", "property": "orbital make-up of the electronic states", "method": {"name": "r²SCAN, with Löwdin's projections of the states", "program": "our DFT code", "known_error": "In our tests on 61 crystals, our DFT code and VASP agreed within 0.05 eV on a centre and 1 point on a share nine times in ten, but another choice of orbitals often changes a share by 10 to 60% of itself, and typically moves a centre by 0.1 eV, or by 0.3 for an early metal's d and 0.7 for a metal's p."}, "notes": ["Our DFT code projects the states on free atoms' orbitals, made orthogonal by Löwdin's method, and our own script averages over energy, so counts and shares are approximate.", "A shell's centre is the mean energy of the middle 80% of its filled states, over all its element's atoms, and its marks are the means around their 10% and 90% points. Its count includes its share of the bonds, so a formally empty shell has one too.", "Energies are from the Fermi level, and states are counted down to −12 eV, or −17 for Zr 4d. A shell may have gaps between its marks, so its centre is a mean and needn't be a level. Weight in a distant band can pull a mark far out, and the centre too.", "Densities of states are of both spins, and are converged to about 5%, except beside narrow peaks and in dips. Those at the Fermi level are averaged over about 0.1 eV, so beside a steep edge they take in its tail.", "The rest of the states lies in shells that aren't named, such as most elements' outer s, or in no orbital, as between the atoms. Most metals' empty p shells aren't projected on, so their neighbours' counts and shares take in part of that weight.", "The remaining notes are on the crystal's structure and ground state.", "r²SCAN can give a metal moments that are too large, or that the real one lacks, and can choose the wrong order."], "caution": "The crystal's structure or ground state is in some doubt; see the notes after the results.", "values": {"filled_shells": {"Zr 4d": {"electrons_per_atom": 3.2, "centre_eV": -2.42, "lower_mark_eV": -4.2, "upper_mark_eV": -0.6}, "Co 3d": {"electrons_per_atom": 7.7, "centre_eV": -2.47, "lower_mark_eV": -3.8, "upper_mark_eV": -1.3}}, "states_at_the_fermi_level_per_eV_per_atom": 0.52, "mean_states_per_eV_per_atom_in_ranges_from_the_fermi_level": {"−1.5 to 0 eV": 0.82, "−0.3 to 0 eV": 0.48, "0 to 0.3 eV": 0.63, "0 to 1.5 eV": 1.01}, "shares_at_the_fermi_level_percent": {"Zr 4d": 63, "Co 3d": 19, "the rest": 19}, "states_at_the_fermi_level_per_eV_per_atom_of_its_element": {"Zr 4d": 0.66, "Co 3d": 0.19}}, "structure": {"cell": {"a": 3.209}, "sites": [["Zr", "1a", 0, 0, 0], ["Co", "1b", 0.5, 0.5, 0.5]], "relaxed_in": "r²SCAN", "starting_structure": "a calculated one from the Alexandria database"}, "ground_state": {"method": "r²SCAN", "program": "our DFT code", "energy_above_hull_meV_per_atom": 0, "magnetic_order": "ferromagnetic", "kind_of_order_is_decided_in_this_method": false}, "notes_on_the_results": {"notes": ["Within 1.5 eV of the Fermi level the density of states, per eV and atom and averaged over about 0.1 eV, is highest (2.22) at +1.25 eV. Within 1.5 eV of the Fermi level it is lowest (0.45) at +0.85 eV.", "The remaining notes are on the crystal's structure and ground state.", "The crystal's relaxation began in space group Cmcm with 8 atoms in the primitive cell, and ended within 0.03 Å of the higher symmetry of space group Pm-3m.", "The magnetic order is undecided, since an order that lay near or below parallel spins in rougher runs has no final run on this structure."]}, "run_times": {"this_property": ["Our DFT code, r²SCAN single point with density of states (16 atoms, 192 k-points, 1,200-point k-mesh for the density of states, spin-polarised): 10 min on 4 vCPUs (Intel Xeon)."]}}